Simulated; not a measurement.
{"formula": "Co2VSi", "space_group": "Fm-3m", "property": "surface energy and work function", "of": {"face": "(1 0 0)", "terminations": ["2 Co, with VSi at 1.41 Å beneath it as cut", "VSi, with 2 Co at 1.41 Å beneath it as cut"]}, "method": {"name": "r²SCAN on a slab", "program": "dft", "known_error": "In our r²SCAN tests on four faces of Fe and Ni, work functions were 0.25 to 1.0 eV too low, and Fe's mean surface energy matched measurement; other magnets' are untested."}, "notes": ["Those differ slightly, which adds to the error of any difference between the runs, and can by itself fail a check.", "The surface stress is rough: in our test on one face of a metal, it went from 0.8 to 1.9 N/m with the mesh and the thickness.", "The moments are sizes, for each element's outermost atoms, however deep those lie. Each is within a sphere whose radius is about 0.4 of its atom's shortest bond, so a change in that bond at the face changes the value by that alone.", "The cut breaks 25.2 Co–Si (2.44 Å), 25.2 Co–V (2.44 Å), 12.6 Co–Co (2.82 Å) and 12.6 V–Si (2.82 Å) bonds per nm², for the two new faces together.", "The slab's two sides differ, so its energy and stress are their means, and any pair of numbers is in the order of the terminations.", "The slab is bare and stoichiometric. A learned potential (PET-OMat) chose its cut and starting positions, from which r²SCAN relaxed it, with its middle held. A reconstruction may have been missed, and no other thickness was tried.", "The remaining notes are on the crystal's structure and ground state.", "r²SCAN can give a metal moments that are too large, or that the real one lacks, and can choose the wrong order."], "caution": "Some of these results are doubtful; see the notes after them.", "structure": {"cell": {"a": 5.63}, "sites": [["Co", "8c", 0.25, 0.25, 0.25], ["V", "4a", 0, 0, 0], ["Si", "4b", 0.5, 0.5, 0.5]], "relaxed_in": "r²SCAN", "starting_structure": "a calculated one from the Materials Project", "slab": {"atoms": 16, "thickness_A": 11.3, "surface_cell": {"a": 3.98, "b": 3.98, "gamma": 90.0}}}, "values": {"mean_surface_energy_J_per_m2": 2.67, "work_function_eV": [4.36, 4.08], "mean_tensile_surface_stress_averaged_over_directions_N_per_m": 4.2, "outer_atoms_move_out_from_slab_middle_A": [{"Co": -0.12}, {"V": 0.15, "Si": -0.09}], "moment_within_spheres_of_topmost_atoms_μB": [{"Co": 1.11, "V": 0.39}, {"Co": 1.04, "V": 1.95}], "their_moment_within_spheres_in_the_crystal_μB": [{"Co": 1.2, "V": 0.69}, {"Co": 1.2, "V": 0.69}]}, "ground_state": {"method": "r²SCAN", "program": "dft", "energy_above_hull_meV_per_atom": 0, "magnetic_order": "ferromagnetic"}, "notes_on_the_results": {"notes": ["The slab was started in the crystal's magnetic order, and no other was tried, but the spins of some V atoms near a face turned over.", "Another cut of this face gives 2.93 J/m²."]}, "run_times": {"this_property": ["The learned potential PET-OMat, first guess at the structure, which DFT may not use (4 atoms): 10 s on 4 vCPUs (AMD EPYC).", "The learned potential PET-OMat, screening and relaxations of candidate slabs, 3 runs (at most 96 atoms): from 20 s (1 face) to 51 s (7 faces) on 16 vCPUs (Intel Xeon), summing to 98 s.", "r²SCAN relaxation in a fixed cell (24 atoms, 70 k-points, spin-polarised, cell with vacuum, 5 steps): 2.8 min on 4 vCPUs (Intel Xeon 6975P-C).", "r²SCAN relaxation in a fixed cell (32 atoms, 50 k-points, spin-polarised, cell with vacuum, 9 steps): 3.0 min on 16 vCPUs (AMD EPYC).", "r²SCAN single point, 4 runs (spin-polarised): from 52 s (4 atoms, 3,920 k-points) to 2.5 min (24 atoms, 140 k-points, cell with vacuum) on 4 vCPUs, summing to 5.3 min.", "r²SCAN single point, 5 runs (spin-polarised): from 25 s (16 atoms, 196 k-points, cell with vacuum) to 2.2 min (32 atoms, 112 k-points, cell with vacuum) on 16 vCPUs, summing to 6.2 min.", "r²SCAN relaxation in a fixed cell, with its SCF unconverged (16 atoms, 100 k-points, spin-polarised, cell with vacuum): 2.7 min on 16 vCPUs (AMD EPYC).", "r²SCAN relaxation in a fixed cell, 3 runs (spin-polarised, cell with vacuum): from 2.9 min (16 atoms, 100 k-points, 5 steps) to 13 min (16 atoms, 100 k-points, 6 steps) on 16 vCPUs, summing to 27 min.", "r²SCAN single point (32 atoms, 98 k-points, spin-polarised, cell with vacuum): 7.3 min on 16 vCPUs (AMD EPYC).", "Together these used 13 vCPU-hours.", "These runs were for 5 cuts of its faces together."]}}